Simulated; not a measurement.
{"series": "Reduction of Mo(V) with 1 × L, at a net charge of 0, to Mo(IV), with a proton for each electron", "what_changes": "the ligand L", "about": "These values are gathered from the members' own records, and the series may have further members that aren't given here. A pair of members is compared in the methods that have both. The methods disagree on it if two put it in opposite orders, each by more than any stated margin, and it's otherwise too close to tell if one is within that margin. Signs are counted likewise. A percentage is null where the mean size is within the margin. Agreement between methods doesn't show that they're right.", "quantities": [{"quantity": "standard potential against the hydrogen electrode, in V, with 12 outer waters", "methods_and_checks": ["Single points in def2-TZVPD and SMD water, with any CCSD(T) in a local approximation (DLPNO) and near its basis limit, on B3LYP-D4's structures and vibrations of the lowest forms that a learned potential proposed, at 25 °C. Any CCSD(T) has ωB97M-V's outer waters. All methods share their arrangements, which scatter by about 6 kJ/mol a solute, so small differences between members may be chance. Against 76 potentials that were measured, or follow from measured constants, ωB97M-V's values with 12 outer waters were 0.20 V off on average (34% of their mean size), with a mean error of +0.12. The other methods' average misses were: PBE0-D3(BJ) 0.19, r²SCAN-D4 0.31, CCSD(T) 0.08 (on 12). Between like-charged cases that differ only in the ion or the ligand, the 104 changes were off by 35% of their measured mean size, and 96% of the 83 of 0.2 V or more had the right sign. Within one oxidation state, the 46 changes were off by 14% of their measured mean size, and 100% of the 35 of 0.2 V or more had the right sign. The check of ωB97M-V, whose marks were 0.3 V, 50% and 85%, was passed."], "members": [{"member": "chloride", "note": "[MoOCl(OH)₂(H₂O)₂] + H⁺ + e⁻ ⇌ [MoCl(OH)₃(H₂O)₂].", "ωB97M-V": -0.05, "PBE0-D3(BJ)": -0.12, "r²SCAN-D4": -0.41}, {"member": "fluoride", "note": "[MoOF(OH)₂(H₂O)₂] + H⁺ + e⁻ ⇌ [MoF(OH)₃(H₂O)₂].", "ωB97M-V": -0.28, "PBE0-D3(BJ)": -0.36, "r²SCAN-D4": -0.64}], "agreement": {"margin": 0.05, "all methods": {"on_each_member's_sign": {"agree": 1, "disagree": 0, "too_close_to_tell": 1}, "on_each_pair's_order": {"agree": 1, "disagree": 0}}, "PBE0-D3(BJ) against ωB97M-V": {"on_each_member's_sign": {"agree": 1, "disagree": 0, "too_close_to_tell": 1}, "on_each_pair's_order": {"agree": 1, "disagree": 0}, "mean_difference": -0.075, "mean_absolute_difference_as_percent_of_the_mean_size": 45.5, "mean_absolute_difference_in_changes_between_members_as_percent_of_their_mean_size": 4.3}, "r²SCAN-D4 against ωB97M-V": {"on_each_member's_sign": {"agree": 1, "disagree": 0, "too_close_to_tell": 1}, "on_each_pair's_order": {"agree": 1, "disagree": 0}, "mean_difference": -0.36, "mean_absolute_difference_as_percent_of_the_mean_size": 218.2, "mean_absolute_difference_in_changes_between_members_as_percent_of_their_mean_size": 0.0}}}, {"quantity": "standard potential against the hydrogen electrode, in V, with no outer waters", "methods_and_checks": ["Single points in def2-TZVPD and SMD water, with any CCSD(T) in a local approximation (DLPNO) and near its basis limit, on B3LYP-D4's structures and vibrations of the lowest forms that a learned potential proposed, at 25 °C. Each species' form was chosen by ωB97M-V, allowing for outer waters, and so needn't be its lowest without them, or in another method. Against 76 potentials that were measured, or follow from measured constants, ωB97M-V's values with no outer waters were 0.47 V off on average (83% of their mean size), with a mean error of +0.43. The other methods' average misses were: PBE0-D3(BJ) 0.36, r²SCAN-D4 0.27, LC-ωPBE-D3(BJ) 0.44, CCSD(T) 0.29 (on 12). Between like-charged cases that differ only in the ion or the ligand, the 104 changes were off by 29% of their measured mean size, and 99% of the 83 of 0.2 V or more had the right sign. Within one oxidation state, the 46 changes were off by 18% of their measured mean size, and 100% of the 35 of 0.2 V or more had the right sign. The check of ωB97M-V, whose marks were 0.3 V, 50% and 85%, was missed."], "members": [{"member": "chloride", "note": "[MoOCl(OH)₂(H₂O)₂] + H⁺ + e⁻ ⇌ [MoCl(OH)₃(H₂O)₂].", "ωB97M-V": -0.08, "PBE0-D3(BJ)": -0.17, "r²SCAN-D4": -0.44, "LC-ωPBE-D3(BJ)": -0.03}, {"member": "fluoride", "note": "[MoOF(OH)₂(H₂O)₂] + H⁺ + e⁻ ⇌ [MoF(OH)₃(H₂O)₂].", "ωB97M-V": -0.25, "PBE0-D3(BJ)": -0.34, "r²SCAN-D4": -0.61, "LC-ωPBE-D3(BJ)": -0.2}], "agreement": {"margin": 0.05, "all methods": {"on_each_member's_sign": {"agree": 1, "disagree": 0, "too_close_to_tell": 1}, "on_each_pair's_order": {"agree": 1, "disagree": 0}}, "PBE0-D3(BJ) against ωB97M-V": {"on_each_member's_sign": {"agree": 2, "disagree": 0}, "on_each_pair's_order": {"agree": 1, "disagree": 0}, "mean_difference": -0.09, "mean_absolute_difference_as_percent_of_the_mean_size": 54.5, "mean_absolute_difference_in_changes_between_members_as_percent_of_their_mean_size": 0.0}, "r²SCAN-D4 against ωB97M-V": {"on_each_member's_sign": {"agree": 2, "disagree": 0}, "on_each_pair's_order": {"agree": 1, "disagree": 0}, "mean_difference": -0.36, "mean_absolute_difference_as_percent_of_the_mean_size": 218.2, "mean_absolute_difference_in_changes_between_members_as_percent_of_their_mean_size": 0.0}, "LC-ωPBE-D3(BJ) against ωB97M-V": {"on_each_member's_sign": {"agree": 1, "disagree": 0, "too_close_to_tell": 1}, "on_each_pair's_order": {"agree": 1, "disagree": 0}, "mean_difference": 0.05, "mean_absolute_difference_as_percent_of_the_mean_size": 30.3, "mean_absolute_difference_in_changes_between_members_as_percent_of_their_mean_size": 0.0}}}]}